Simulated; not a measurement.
{"material": "amorphous As₃₄S₃₄Se₃₂", "family": "infrared chalcogenide glasses", "design": {"base": "Se", "second": "S", "second_percent": 34, "third": "As", "third_percent": 34, "fourth": null, "fourth_percent": 0}, "nominal_atomic_percent": {"As": 34.0, "S": 34.0, "Se": 32.0}, "method": "A learned potential (a NEP) cooled 6 melts of about 100 atoms (starting temperature 1200 K) at 0.7 K/ps, under 0.3 GPa, and another, PET-MAD, annealed them. r²SCAN+rVV10 then relaxed each glass's atoms and volume at 0 K. The melts were cooled under a load, which was chosen to bring six trial glasses near their measured densities. So fast a quench leaves more disorder than a real glass has, and the composition may really crystallise or unmix. VASP then calculated the cells in r²SCAN+rVV10 at one k-point, without spin. A cell counts as relaxed if no force is over 0.15 eV/Å. A learned potential proposes how the ions follow a strain or a field, and directions in which it slides are pinned. That can leave one cell's modulus a fifth too high. The moduli are Voigt's averages, an upper bound. Neighbours are counted within 0.4 Å of the sum of their covalent radii but not across four-membered rings, and their means are over the atoms. The mean bond length averages each kind of bond's median. The formation energy is from the elements' crystals and molecules, whose runs had their own cutoff and k-meshes, with no correction. The electrons' responses are plain r²SCAN's. The spectrum is of independent electrons on a finer mesh, with the empty bands raised by HSE06's shift. Tauc's line is fitted where α is 100,000 to 400,000 per cm. The index is at 1550 nm, from that spectrum alone. The index leaves out the defects' absorption, below the Tauc gap or under 0.25 eV in r²SCAN. A nearly gapless cell's index can be a fifth from the others'.", "check_against_measurements": {"summary": "Against measurements on chalcogenide films and glasses, this method's mean error, and its root-mean-square error in a change, were: density 3% low and 4% (32 cases, and 1 with no value); Young's modulus 14% low and 20% (32 cases); index 7% high and 11% (18 cases); dielectric constant κ 4% high and 24% (8 cases, and 2 with no value); Tauc gap 22% low and 29% (27 cases). Over amorphous materials of all sorts, they were 1% high and 2% for 50 bond lengths, and 1% high and 13% for 53 coordination numbers. Between like materials the Tauc gap did no better than predicting no change. There were too few cases to judge dielectric constant κ. No formation energy or thermal conductivity was compared.", "properties": {"density": {"bar": "met", "least_change_taken_as_resolved": "10%"}, "Young's modulus": {"bar": "missed, with an error in a change of 20%, against a bar of 13% and 44% for predicting no change", "least_change_taken_as_resolved": "22%"}, "refractive index": {"bar": "missed, with an error in a change of 11%, against a bar of 3.5% and 22% for predicting no change", "least_change_taken_as_resolved": "13%"}, "mean bond length": {"bar": "missed, with an error in a change of 2.7% among films, against a bar of 2% and 22% for predicting no change", "least_change_taken_as_resolved": "4%"}, "mean coordination number": {"bar": "missed, with an error in a change of 13% (15% among films), against a bar of 10% and 69% for predicting no change", "least_change_taken_as_resolved": "17%"}}, "failed": {"Tauc gap, between like materials": "an error in a change of 29%, against a bar of 9% and 24% for predicting no change"}}, "remarks": ["Tauc's line is fitted to the cells' mean r²SCAN spectrum of independent electrons, raised by that much, where α is 100,000 to 400,000 cm⁻¹."], "density_g_per_cm3": {"mean": 3.68, "standard_error": 0.02, "cells": 6}, "youngs_modulus_gpa": {"mean": 14.188, "standard_error": 0.157, "cells": 6}, "refractive_index": {"mean": 2.621, "standard_error": 0.024, "cells": 4}, "static_dielectric_constant": {"mean": 10.355, "standard_error": 0.286, "cells": 2}, "tauc_gap_ev": {"mean": 1.762, "standard_error": 0.019, "cells": 4}, "mean_coordination": {"mean": 2.34, "standard_error": 0.005, "cells": 6}, "mean_bond_length_angstrom": {"mean": 2.334, "standard_error": 0.001, "cells": 6}, "formation_energy_ev_per_atom": {"mean": -0.032, "standard_error": 0.004, "cells": 6}, "reuss_lower_bound_on_youngs_modulus_gpa": 11.743, "neighbours": {"As": {"S": {"number": 1.603, "median_distance_angstrom": 2.28}, "Se": {"number": 1.397, "median_distance_angstrom": 2.431}}, "S": {"As": {"number": 1.603, "median_distance_angstrom": 2.28}, "S": {"number": 0.127, "median_distance_angstrom": 2.031}, "Se": {"number": 0.265, "median_distance_angstrom": 2.208}}, "Se": {"As": {"number": 1.484, "median_distance_angstrom": 2.431}, "S": {"number": 0.281, "median_distance_angstrom": 2.208}, "Se": {"number": 0.229, "median_distance_angstrom": 2.363}}}, "spectrum": {"note": "Near and below the gap it includes the defect states that so fast a quench leaves.", "photon_energy_ev": [0.8, 1.3, 1.8, 2.3, 2.8, 3.3, 3.8, 4.3, 4.8], "epsilon_2": [2.154, 0.603, 0.312, 1.55, 4.195, 6.393, 7.863, 8.297, 8.419]}, "notes_on_the_results": {"remarks": ["Cell 1 gave no response to a field. Its gap in r²SCAN is under 0.25 eV, which is too narrow for a finite field.", "Cell 4 gave no response to a field. Its gap in r²SCAN is under 0.25 eV, which is too narrow for a finite field.", "HSE06's highest filled and lowest empty levels at Γ, which may be a defect's, lie 0.18, 1.94, 1.64, 0.44 eV apart in the cells. It puts the six levels on each side of the gap 0.53 eV further apart, on average, than r²SCAN does.", "The cells' own indices are 2.584, 2.575, 2.656, 2.667, and those cells' mean density is 3.688 g/cm³."]}, "run_times": ["melt and quench on a learned NEP in LAMMPS, and an anneal on PET-MAD-S 1.6, 6 runs (100 atoms): 770 to 1,305 s each on 4 vCPUs (AMD EPYC, Intel Xeon).", "r²SCAN+rVV10 relaxation in VASP, 6 runs (100 atoms): 629 to 2,276 s each on 16 vCPUs (AMD EPYC, Intel Xeon).", "r²SCAN response to a field in VASP, with no result, 2 runs: 111 to 137 s each on 16 vCPUs (AMD EPYC, Intel Xeon).", "r²SCAN+rVV10 elastic constants in VASP, 6 runs (100 atoms): 761 to 1,337 s each on 16 vCPUs (AMD EPYC, Intel Xeon).", "HSE06 levels in VASP, 4 runs (100 atoms): 229 to 1,795 s each on 16 vCPUs (AMD EPYC, Intel Xeon).", "r²SCAN optical spectrum in VASP, 4 runs (100 atoms): 367 to 949 s each on 16 vCPUs (AMD EPYC, Intel Xeon).", "r²SCAN response to a field in VASP, 2 runs (100 atoms): 1,091 to 1,619 s each on 16 vCPUs (AMD EPYC, Intel Xeon).", "r²SCAN+rVV10 force constants in VASP, 2 runs (100 atoms): 450 to 1,255 s each on 16 vCPUs (AMD EPYC)."]}